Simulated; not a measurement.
{"formula": "Cs3PbCd2F9", "space_group": "P-3m1", "property": "band gap", "method": {"name": "HSE06, without phonons or spin–orbit coupling, but for the values that name the coupling", "program": "dft", "known_error": "In our tests on ten halides of Tl or Pb, HSE06 without spin–orbit coupling missed the measured gap by 0.3 eV on average, either way."}, "notes": ["The change that spin–orbit coupling makes to the gap is from HSE06 made self-consistent with it.", "In our tests on five halides of Tl or Pb, HSE06's gap with the coupling was 0.4 to 1.0 eV narrower than the measured one."], "structure": {"cell": {"a": 6.482, "c": 7.969}, "sites": [["Cs", "1a", 0, 0, 0], ["Cs", "2d", "1/3", "2/3", 0.3287], ["Pb", "1b", 0, 0, 0.5], ["Cd", "2d", "1/3", "2/3", 0.8444], ["F", "3e", 0.5, 0, 0], ["F", "6i", 0.1739, 0.8261, 0.679]], "relaxed_in": "r²SCAN", "starting_structure": "a calculated one from the Alexandria database"}, "values": {"band_gap_eV": 4.85, "gap_type": "indirect", "valence_top_at": "H", "conduction_bottom_at": "A", "least_direct_gap_eV": 5.83, "least_direct_gap_at": "M", "band_gap_with_spin_orbit_eV": 4.67, "least_direct_gap_with_spin_orbit_eV": 5.56}, "ground_state": {"method": "r²SCAN", "program": "dft", "energy_above_hull_meV_per_atom": 1, "band_gap_eV": 3.92, "band_gap_with_spin_orbit_eV": 3.76, "magnetic_order": "none"}, "run_times": {"this_property": ["HSE06 single point with band energies, 2 runs (15 atoms, 18 k-points): 6 s (bands at 1 k-point) and 13 s (bands at 3 k-points) on 16 vCPUs.", "HSE06+SOC single point with band energies (15 atoms, 18 k-points, bands at 1 k-point): 46 s on 16 vCPUs (AMD EPYC).", "Together these used 17 vCPU-minutes."]}}